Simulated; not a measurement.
{"formula": "Cu3Te4", "space_group": "C2/m", "property": "orbital make-up of the electronic states", "method": {"name": "r²SCAN, with Löwdin's projections of the states", "program": "our DFT code", "known_error": "In our tests on 61 crystals, our DFT code and VASP agreed within 0.05 eV on a centre and 1 point on a share nine times in ten, but another choice of orbitals often changes a share by 10 to 60% of itself, and typically moves a centre by 0.1 eV, or by 0.3 for an early metal's d and 0.7 for a metal's p."}, "notes": ["Our DFT code projects the states on free atoms' orbitals, made orthogonal by Löwdin's method, and our own script averages over energy, so counts and shares are approximate.", "A shell's centre is the mean energy of the middle 80% of its filled states, over all its element's atoms, and its marks are the means around their 10% and 90% points. Its count includes its share of the bonds, so a formally empty shell has one too.", "Energies are from the Fermi level, and states are counted down to −12 eV, or −17 for Te 5s and Te 5p. A shell may have gaps between its marks, so its centre is a mean and needn't be a level. Weight in a distant band can pull a mark far out, and the centre too.", "Densities of states are of both spins, and are converged to about 5%, except beside narrow peaks and in dips. Those at the Fermi level are averaged over about 0.1 eV, so beside a steep edge they take in its tail.", "The rest of the states lies in shells that aren't named, such as most elements' outer s, or in no orbital, as between the atoms. Most metals' empty p shells aren't projected on, so their neighbours' counts and shares take in part of that weight.", "These states are calculated without spin–orbit coupling, which would split Te 5p."], "structure": {"cell": {"a": 12.642, "b": 4.131, "c": 7.121, "beta": 123.57}, "sites": [["Cu", "2a", 0, 0, 0], ["Cu", "4i", 0.2516, 0, 0.2601], ["Te", "4i", 0.1195, 0, 0.4665], ["Te", "4i", 0.3772, 0, 0.0474]], "relaxed_in": "r²SCAN", "starting_structure": "a calculated one from the Open Quantum Materials Database"}, "values": {"filled_shells": {"Cu 3d": {"electrons_per_atom": 9.7, "centre_eV": -3.21, "lower_mark_eV": -4.3, "upper_mark_eV": -2.1}, "Te 5s": {"electrons_per_atom": 1.9, "centre_eV": -11.62, "lower_mark_eV": -12.9, "upper_mark_eV": -6.6}, "Te 5p": {"electrons_per_atom": 4.4, "centre_eV": -3.4, "lower_mark_eV": -6.0, "upper_mark_eV": -0.6}}, "states_at_the_fermi_level_per_eV_per_atom": 0.52, "mean_states_per_eV_per_atom_in_ranges_from_the_fermi_level": {"−1.5 to 0 eV": 0.55, "−0.3 to 0 eV": 0.56, "0 to 0.3 eV": 0.52, "0 to 1.5 eV": 0.47}, "shares_at_the_fermi_level_percent": {"Te 5p": 74, "Cu 3d": 17, "Te 5s": 2, "the rest": 6}, "states_at_the_fermi_level_per_eV_per_atom_of_its_element": {"Cu 3d": 0.21, "Te 5s": 0.018, "Te 5p": 0.68}}, "ground_state": {"method": "r²SCAN", "program": "our DFT code", "energy_above_hull_meV_per_atom": 100, "magnetic_order": "none"}, "notes_on_the_results": {"notes": ["Within 1.5 eV of the Fermi level the density of states, per eV and atom and averaged over about 0.1 eV, is highest (0.65) at the lower end of that range. Within 1.5 eV of the Fermi level it is lowest (0.15) at the upper end of that range.", "The remaining notes are on the crystal's structure and ground state.", "Another structure of this formula, one from Alexandria in space group C2/m too but with its atoms arranged differently, lies 45 meV per atom below the crystal."]}, "run_times": {"this_property": ["Our DFT code, r²SCAN single point with density of states (7 atoms, 10×10×10 k-mesh, 18×18×18 k-mesh for the density of states): 2.1 min on 16 vCPUs (Intel Xeon)."]}}